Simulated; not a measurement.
{"formula": "SrYMg2Ni8", "space_group": "R3m", "property": "orbital make-up of the electronic states", "method": {"name": "r²SCAN, with Löwdin's projections of the states", "program": "our DFT code", "known_error": "In our tests on 61 crystals, our DFT code and VASP agreed within 0.05 eV on a centre and 1 point on a share nine times in ten, but another choice of orbitals often changes a share by 10 to 60% of itself, and typically moves a centre by 0.1 eV, or by 0.3 for an early metal's d and 0.7 for a metal's p."}, "notes": ["Our DFT code projects the states on free atoms' orbitals, made orthogonal by Löwdin's method, and our own script averages over energy, so counts and shares are approximate.", "A shell's centre is the mean energy of the middle 80% of its filled states, over all its element's atoms, and its marks are the means around their 10% and 90% points. Its count includes its share of the bonds, so a formally empty shell has one too.", "Energies are from the Fermi level, and states are counted down to −12 eV, or −17 for Y 4d. A shell may have gaps between its marks, so its centre is a mean and needn't be a level. Weight in a distant band can pull a mark far out, and the centre too.", "Densities of states are of both spins, and are converged to about 5%, except beside narrow peaks and in dips. Those at the Fermi level are averaged over about 0.1 eV, so beside a steep edge they take in its tail.", "The rest of the states lies in shells that aren't named, such as most elements' outer s, or in no orbital, as between the atoms. Most metals' empty p shells aren't projected on, so their neighbours' counts and shares take in part of that weight.", "The empty d shell of Sr is projected on for the shares, and not for the counts.", "The d shells of Sr and Y are wide enough to take in part of the neighbours' states, so their weight in the filled states and at the Fermi level can be too high."], "caution": "The crystal's structure or ground state is in some doubt; see the notes after the results.", "values": {"filled_shells": {"Y 4d": {"electrons_per_atom": 2.7, "centre_eV": -2.53, "lower_mark_eV": -4.5, "upper_mark_eV": -0.5}, "Ni 3d": {"electrons_per_atom": 8.9, "centre_eV": -1.71, "lower_mark_eV": -3.1, "upper_mark_eV": -0.6}}, "states_at_the_fermi_level_per_eV_per_atom": 0.83, "mean_states_per_eV_per_atom_in_ranges_from_the_fermi_level": {"−1.5 to 0 eV": 1.91, "−0.3 to 0 eV": 1.06, "0 to 0.3 eV": 0.59, "0 to 1.5 eV": 0.5}, "shares_at_the_fermi_level_percent": {"Ni 3d": 75, "Y 4d": 5, "Sr 4d": 4, "the rest": 15}, "states_at_the_fermi_level_per_eV_per_atom_of_its_element": {"Sr 4d": 0.45, "Y 4d": 0.51, "Ni 3d": 0.94}}, "structure": {"cell": {"a": 4.958, "c": 24.328}, "sites": [["Sr", "3a", 0, 0, 0], ["Y", "3a", 0, 0, 0.4993], ["Mg", "3a", 0, 0, 0.3752], ["Mg", "3a", 0, 0, 0.8744], ["Ni", "3a", 0, 0, 0.1875], ["Ni", "3a", 0, 0, 0.6881], ["Ni", "9b", 0.1631, 0.8369, 0.7725], ["Ni", "9b", 0.1666, 0.8334, 0.2679]], "relaxed_in": "r²SCAN", "starting_structure": "a calculated one, made by putting other elements into a structure from the Materials Project or the Crystallography Open Database and relaxing it with the learned potential PET-OMat"}, "ground_state": {"method": "r²SCAN", "program": "our DFT code", "energy_above_hull_meV_per_atom": 67, "magnetic_order": "ferromagnetic", "kind_of_order_is_decided_in_this_method": false}, "notes_on_the_results": {"notes": ["Within 1.5 eV of the Fermi level the density of states, per eV and atom and averaged over about 0.1 eV, is highest (2.99) at −1.05 eV. It stays above half of that from −2.78 to −0.58 eV, which reaches beyond those 1.5 eV. Within 1.5 eV of the Fermi level it is lowest (0.41) at +0.60 eV.", "The remaining notes are on the crystal's structure and ground state.", "The magnetic order is undecided, since the lowest states are too close to rank with confidence. DFT often gives a metal weak moments that the real one lacks, so this one's may not be real."]}, "run_times": {"this_property": ["Our DFT code, r²SCAN single point with density of states, 2 runs (12 atoms, 9×9×9 k-mesh, 16×16×16 k-mesh for the density of states, spin-polarised): 5.5 to 7.4 min each on 16 vCPUs (Intel Xeon).", "Of these, the runs added for the analysis of the shells (methods run: r²SCAN) used 87 vCPU-minutes.", "Of these, the runs added for the analysis of the Fermi level (methods run: r²SCAN) used 2.0 vCPU-hours.", "A calculation may also rest on runs that weren't added for it."]}}